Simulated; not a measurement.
{"formula": "SrPt2GaSn", "space_group": "P2_1/m", "property": "relaxed structure and formation energy", "method": {"name": "r²SCAN", "program": "our DFT code", "known_error": "On alloys and other crystals with few anions or none in our tests, it missed measured formation enthalpies by 0.05 eV per atom and volumes by 1.5% on average. Its competing phases and elements may have used any of our builds. Put on one zero, their energies agreed within 0.13 meV per atom in nine of ten, but about one magnetic run in fifty ended in another state."}, "notes": ["A learned potential took the relaxation's first steps, and DFT finished it. No distortion of lower symmetry was looked for, except any that an order of spins or orbitals brings, so the crystal may be unstable against one.", "The values with spin–orbit coupling rest on a further run, with no atom moved. All the others leave it out. In our tests on six compounds, our DFT code and VASP differed by 0.01 eV per atom on average in the coupling's effect on the formation energy.", "The hull is built from a list of measured and predicted phases of these elements, in the same method. Most of those were relaxed by a learned potential and then loosely by DFT, which in a few left the potential's cell as it was.", "In our tests the cohesive energies of 22 transition metals missed by 0.4 eV per atom on average, and a compound carries its elements' errors in proportion.", "The states at the Fermi level are averaged over about 0.1 eV.", "A label such as Pt1 counts that element's sites, in the structure's order.", "The formation energy is relative to fcc Sr (ferromagnetic in r²SCAN, unlike the real metal; the moments lower that metal by about 8 meV per Sr atom), fcc Pt, α-Ga and grey Sn.", "Our list of phases has no other structure of this formula, so none was compared.", "r²SCAN puts grey tin, the reference for Sn, about 0.1 eV per atom too far below white tin, the metal (against the real difference in Mehl et al., arXiv:2010.07168). So a metal's formation energy can be about 0.1 eV too high for each Sn atom, as our fit to measured intermetallics also finds, with a wide scatter. That changes its energy above the hull only where elemental Sn is a competing phase."], "caution": "Some of these results are doubtful; see the notes after them.", "values": {"formation_energy_eV_per_atom": -0.875, "energy_above_hull_meV_per_atom": 24, "cohesive_energy_eV_per_atom": 4.73, "band_gap_eV": 0.0, "states_at_fermi_level_per_eV_per_atom": 0.55, "unenhanced_sommerfeld_coefficient_mJ_per_K2_per_mol_of_atoms": 1.29, "density_g_per_cm3": 10.2, "volume_Å3_per_atom": 21.7, "magnetic_order": "none", "formation_energy_with_spin_orbit_eV_per_atom": -0.845, "band_gap_with_spin_orbit_eV": 0.0, "states_at_fermi_level_with_spin_orbit_per_eV_per_atom": 0.55, "dimensions_of_bonding": 3, "is_polar": false, "nearest_neighbours_Å": {"Pt–Ga": 2.55, "Pt–Sn": 2.67, "Sr–Pt": 3.18}, "neighbours": {"Sr": "9 Pt at 3.18 to 3.78 Å, 4 Ga (2 at 3.35, 1 at 3.39 and 1 at 3.44 Å) and 4 Sn (2 at 3.45 and 2 at 3.60 Å) [1 more Sn at 3.90 Å]", "Pt1": "4 Ga (2 at 2.55, 1 at 2.57 and 1 at 2.58 Å), 1 Sn at 2.67 Å and 5 Sr (2 at 3.50, 1 at 3.57 and 2 at 3.60 Å)", "Pt2": "4 Sn (2 at 2.67 and 2 at 2.69 Å), 2 Pt at 2.90 Å and 4 Sr (1 at 3.18, 2 at 3.48 and 1 at 3.78 Å) [2 more Pt at 3.70 Å]", "Ga": "4 Pt (2 at 2.55, 1 at 2.57 and 1 at 2.58 Å), 4 Ga (2 at 3.20 and 2 at 3.36 Å) and 4 Sr (2 at 3.35, 1 at 3.39 and 1 at 3.44 Å)", "Sn": "5 Pt (3 at 2.67 and 2 at 2.69 Å) and 4 Sr (2 at 3.45 and 2 at 3.60 Å) [1 more Sr at 3.90 Å]"}, "shortest_distances_of_other_pairs_Å": {"Sn–Sn": 3.88}, "lowest_mixture_of_other_formulas": [{"formula": "SrPt2Ga2", "space_group": "P4/nmm", "share_of_atoms": 0.5, "formation_energy_eV_per_atom": -0.935, "structure_is_from": "Alexandria"}, {"formula": "SrPt2Sn2", "space_group": "P2_1/m", "share_of_atoms": 0.5, "formation_energy_eV_per_atom": -0.862, "structure_is_from": "OQMD"}], "energy_above_that_mixture_meV_per_atom": 24}, "structure": {"cell": {"a": 4.683, "b": 4.583, "c": 10.118, "beta": 92.08}, "sites": [["Sr", "2e", 0.2349, 0.25, 0.256], ["Pt", "2e", 0.2711, 0.25, 0.6087], ["Pt", "2e", 0.8097, 0.25, 0.0031], ["Ga", "2e", 0.7619, 0.25, 0.5023], ["Sn", "2e", 0.2993, 0.25, 0.8726]], "relaxed_in": "r²SCAN", "before_relaxation": {"source": "a calculated one from the Open Quantum Materials Database", "space_group": "P2_1/m", "cell": {"a": 4.751, "b": 4.621, "c": 10.151, "beta": 92.52}, "sites": [["Sr", "2e", 0.2326, 0.25, 0.2562], ["Pt", "2e", 0.2677, 0.25, 0.6101], ["Pt", "2e", 0.8144, 0.25, 0.0025], ["Ga", "2e", 0.7574, 0.25, 0.5023], ["Sn", "2e", 0.3034, 0.25, 0.8748]]}}, "notes_on_the_results": {"notes": ["In a separate calculation of its elastic constants at 0 K, a strain lowered the structure's energy, so it came out mechanically unstable. These values are for it undistorted.", "No lower state came from starting with parallel or opposed spins."]}, "run_times": {"relaxation_and_ground_state": ["The learned potential PET-MAD, first guess at the structure, which DFT may not use (10 atoms): 11 s on 4 vCPUs (AMD EPYC).", "Our DFT code, r²SCAN single point, 2 runs (10 atoms): 14 s (144 k-points, light settings) and 18 s (50 k-points, spin-polarised) on 4 vCPUs (AMD EPYC).", "Our DFT code, r²SCAN single point, 9 runs: from 9 s (10 atoms, 144 k-points, spin-polarised, light settings) to 17 s (20 atoms, 72 k-points, spin-polarised, light settings) on 16 vCPUs (AMD EPYC), summing to 1.9 min.", "Our DFT code, r²SCAN relaxation (10 atoms, 168 k-points, 7 steps): 22 s on 16 vCPUs (AMD EPYC).", "Our DFT code, r²SCAN single point with band energies (10 atoms, 200 k-points, bands at 303 k-points): 23 s on 16 vCPUs (AMD EPYC).", "Our DFT code, r²SCAN single point with density of states (10 atoms, 96 k-points, 768-point k-mesh for the density of states): 16 s on 16 vCPUs (AMD EPYC).", "Our DFT code, r²SCAN+SOC single point with density of states (10 atoms, 96 k-points, 768-point k-mesh for the density of states): 48 s on 16 vCPUs (AMD EPYC).", "Together these used 63 vCPU-minutes."]}}